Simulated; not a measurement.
{"material": "Al0.67Sc0.33N with La on 8.33% of the cation sites, as a (0001) film at +3% biaxial strain", "series": ["Wurtzites with 4 La on cation sites, in a cell of 48 formula units, as a film at +3% strain: the host changes", "Al0.67Sc0.33N with 4 X on cation sites, in a cell of 48 formula units, as a film at +3% strain: the element X changes", "Al0.67Sc0.33N with 4 La on cation sites, in a cell of 48 formula units, as a film: the strain changes", "Al0.67Sc0.33N with n La on cation sites, in a cell of 48 formula units, as a film at +3% strain: the number n changes"], "method": "Plane-wave PAW DFT in our DFT code, with static nuclei, in a neutral periodic cell of 48 formula units, Al28Sc16La4N48. Structures were searched with the learned potential PET-MAD, which also proposed the steps, and relaxed on r²SCAN+rVV10's forces at the k-point (¼, ¼, ¼). Values in r²SCAN, PBEsol and LDA are each relaxed again in that functional, on its own lattice, and HSE06's are single points on the r²SCAN+rVV10 structures. Energies, gaps and charges are taken on four k-points that include Γ, after a search for lower electronic states, which also tries spin in the main method, and in the others if the gap is narrow. A gap is between the last filled and the first empty level there, a defect's included. The smooth cutoff is centred at 570 eV, or 510 eV in HSE06. The film is a bulk cell with no surfaces, whose plane is held at this strain from the same composition's stress-free wurtzite phase (positive is tensile). Its height is free. The cations are in one fixed quasi-random arrangement. Coordinations are Hoppe's effective ones, with their weighted bond lengths. The dopants' and vacancies' sites aren't searched again in the reversed state, so it can differ in energy. Uniform reversal is a climbing elastic band on which the columns of atoms along c are held in step. The atoms are otherwise free. A barrier is its top over the starting state. That top wasn't tested for a second unstable direction, so a lower way may lie beside it. The polarisation is half the charge that a reversal moves along c, by Berry phases. Those phases, and the images' and the reversed state's energies, are at (¼, ¼, ¼). The steepest slope is the field along c at which the band's own path would run downhill throughout. Nothing is relaxed in a field, so it only estimates the intrinsic coercive field. Real films switch by nuclei and moving walls, at lower fields. The free path holds no atoms, and its barrier depends on the cell's size. It was searched with PET-MAD, on which its way between the saddles rests. The other methods have only the saddle that is highest in the main one.", "known_errors": ["The checks against measurements give mean differences, for r²SCAN+rVV10 unless another method is named. Our marks were set beforehand. A value's is in brackets, and changes between compositions or stresses have to be within 50% of their size, with 80% going the right way.", "The polarisation, against the remanent one of AlScN, AlBN, AlYN, AlGdN, GaScN and ZnMgO films: 7% off on 15 values (mark 10%); the changes are 37% off; 6 of 6 go the right way. This met our marks.", "The steepest slope of a uniform reversal's energy against its polarisation, in stress-free cells, against alloy films' coercive fields: 4.0 times as large on 9 values (mark 50%). This missed our marks. In clamped AlScN it's 6 times. Films switch by nuclei and moving walls.", "That slope's relative changes, against those of coercive fields: the changes are 39% off; 12 of 14 go the right way. This met our marks.", "Barriers have no measured values. Other dopants weren't checked, nor the effects of vacancies.", "VASP's r²SCAN+rVV10 differs by 1% on 6 barriers (of 228 meV per formula unit on average).", "In undoped crystals, on 24 barriers (of 409 meV per formula unit on average), the differences from the RPA are 3% for r²SCAN+rVV10, 4% for r²SCAN, 8% for PBEsol, 4% for LDA and 2% for HSE06.", "The free path is searched twice, the second time harder, and the lower sound one is kept. ", "Our DFT code warns that the Berry phases' mesh is coarse, but 2×2×4 k-points changed 7 polarisations by 0.2% at most.", "Another quasi-random arrangement of the dopants changed 12 uniform barriers by 4% on average, and 19 meV per formula unit at most."], "starting_state": {"r²SCAN+rVV10": {"a_A": 3.429, "c_A": 4.906, "c_over_a": 1.431, "mean_u": 0.4145, "least_and_most_buckling_of_a_column_A": [0.1, 0.58], "volume_per_cation_site_A3": 24.98, "by_element": {"Al": {"coordination": 3.9, "bond_A": 1.94, "bader_charge_e": 2.48}, "Sc": {"coordination": 4.2, "bond_A": 2.123, "bader_charge_e": 1.89}, "La": {"coordination": 4.3, "bond_A": 2.373, "bader_charge_e": 1.8}, "N": {"coordination": 3.7, "bond_A": 1.998, "bader_charge_e": -2.23}}, "mean_stress_in_the_plane_GPa": 6.5}, "gap_eV": {"r²SCAN+rVV10": 2.75, "HSE06": 3.58}}, "uniform_reversal": {"by the layered hexagonal structure": {"motion": "Each buckled layer flattens, and buckles the other way.", "barrier_meV_per_formula_unit": {"r²SCAN+rVV10": 148.2, "r²SCAN": 155.4, "PBEsol": 112.8, "LDA": 111.5, "HSE06": 146.5}, "polarisation_uC_per_cm2": {"r²SCAN+rVV10": 84.8, "r²SCAN": 85.8, "PBEsol": 81.1, "LDA": 81.0}, "steepest_slope_as_a_field_there_and_back_MV_per_cm": {"r²SCAN+rVV10": [16.0, 16.7], "r²SCAN": [16.6, 17.6], "PBEsol": [12.9, 13.1], "LDA": [13.0, 13.2]}, "reversed_state's_energy_meV_per_formula_unit": {"r²SCAN+rVV10": 11.4, "r²SCAN": 10.6, "PBEsol": 11.2, "LDA": 13.0}, "r²SCAN+rVV10": {"anions'_mean_travel_against_the_cations_A": 0.852, "effective_charge_of_an_anion_over_that_travel_e": -3.1, "images": {"charge_switched_uC_per_cm2": [0.0, 5.3, 13.5, 25.8, 43.1, 64.3, 87.6, 108.8, 128.3, 144.5, 156.2, 164.2, 169.6], "energy_meV_per_formula_unit": [0.0, 6.2, 25.0, 55.8, 95.5, 132.4, 147.9, 135.2, 103.7, 67.5, 37.4, 18.0, 11.4], "largest_force_left_eV_per_A": 0.07}}, "top": {"r²SCAN+rVV10": {"a_A": 3.429, "c_A": 4.541, "c_over_a": 1.324, "mean_u": 0.5039, "least_and_most_buckling_of_a_column_A": [-0.05, 0.0], "volume_per_cation_site_A3": 23.12, "by_element": {"Al": {"coordination": 3.9, "bond_A": 1.932, "bader_charge_e": 2.5}, "Sc": {"coordination": 4.4, "bond_A": 2.098, "bader_charge_e": 1.87}, "La": {"coordination": 4.7, "bond_A": 2.324, "bader_charge_e": 1.75}, "N": {"coordination": 3.8, "bond_A": 1.99, "bader_charge_e": -2.23}}, "mean_stress_in_the_plane_GPa": -8.2}, "gap_eV": {"r²SCAN+rVV10": 1.48, "HSE06": 2.17}}}}, "lowest_free_path_found": {"search": "PET-MAD relaxed 10 paths, towards 1 reversed state. The one that was kept, by its r²SCAN+rVV10 top, began as the route by the layered hexagonal structure, taken by single columns. It has 15 high summits in PET-MAD, of which r²SCAN+rVV10 refined 2.", "barrier_meV_per_formula_unit": {"r²SCAN+rVV10": 40.0, "r²SCAN": 39.0, "PBEsol": 36.0, "LDA": 37.0, "HSE06": 37.6}, "r²SCAN+rVV10": {"barrier_eV_per_cell": 1.92, "barrier_over_the_lowest_uniform_one": 0.27, "columns_at_the_top": {"under a fifth of the way": 9, "on their way": 5, "over four fifths of the way": 10}}, "top": {"r²SCAN+rVV10": {"a_A": 3.429, "c_A": 4.89, "c_over_a": 1.426, "mean_u": 0.5001, "least_and_most_buckling_of_a_column_A": [-0.55, 0.58], "volume_per_cation_site_A3": 24.9, "by_element": {"Al": {"coordination": 3.9, "bond_A": 1.931, "bader_charge_e": 2.48}, "Sc": {"coordination": 4.2, "bond_A": 2.123, "bader_charge_e": 1.89}, "La": {"coordination": 4.4, "bond_A": 2.377, "bader_charge_e": 1.82}, "N": {"coordination": 3.6, "bond_A": 1.991, "bader_charge_e": -2.23}}, "mean_stress_in_the_plane_GPa": 4.2}, "gap_eV": {"r²SCAN+rVV10": 2.49, "HSE06": 3.3}}}, "changes": {"from": "Al0.67Sc0.33N with La on 8.33% of the cation sites, as a (0001) film at 0% biaxial strain", "the barrier to uniform reversal by the layered hexagonal structure, in meV per formula unit": {"r²SCAN+rVV10": -159.1, "r²SCAN": -156.8, "PBEsol": -150.7, "LDA": -155.9, "HSE06": -156.5, "methods_agree_on_the_sign": "yes"}, "the barrier on the lowest free path found, in meV per formula unit": {"r²SCAN+rVV10": -20.3, "r²SCAN": -18.0, "PBEsol": -22.2, "LDA": -24.0, "HSE06": -18.5, "methods_agree_on_the_sign": "yes"}, "the polarisation that reverses by the layered hexagonal structure, in μC/cm²": {"r²SCAN+rVV10": -19.6, "r²SCAN": -19.0, "PBEsol": -21.5, "LDA": -22.3, "methods_agree_on_the_sign": "yes"}}, "r²SCAN+rVV10_structure_at_the_top_by_the_layered_hexagonal_structure": {"cell_A": [[10.288, 0.0, 0.0], [0.0, 11.879, 0.0], [0.0, 0.0, 9.082]], "fractional_positions": {"Al": "0.0011 0.0044 0.9813; 0.1657 0.2369 0.9989; 0.0029 0.1524 0.2410; 0.9957 0.9986 0.4736; 0.1643 0.2376 0.4619; 0.9973 0.1439 0.7165; 0.1670 0.9277 0.2339; 0.9903 0.4962 0.4713; 0.9888 0.6763 0.7197; 0.1608 0.9217 0.7205; 0.3394 0.1660 0.2304; 0.5035 0.4114 0.2406; 0.5070 0.2472 0.4735; 0.3368 0.4986 0.9869; 0.4964 0.7593 0.9726; 0.5003 0.9258 0.2303; 0.5034 0.7617 0.4813; 0.5020 0.9208 0.7238; 0.8479 0.2277 0.9954; 0.6657 0.1624 0.2401; 0.6653 0.0008 0.4743; 0.8361 0.2313 0.4643; 0.6704 0.1539 0.7167; 0.8283 0.9341 0.2374; 0.6639 0.5066 0.4690; 0.8243 0.7630 0.4897; 0.6638 0.6853 0.7099; 0.8304 0.9277 0.7130", "Sc": "0.1734 0.4026 0.2331; 0.0077 0.4946 0.9903; 0.1667 0.7571 0.9669; 0.1653 0.7568 0.4863; 0.3271 0.9992 0.9805; 0.5063 0.2497 0.9828; 0.3356 0.0018 0.4753; 0.3365 0.1622 0.7271; 0.5018 0.4168 0.7131; 0.3429 0.6739 0.2267; 0.3366 0.5001 0.4703; 0.3424 0.6729 0.7262; 0.6663 0.0033 0.9797; 0.8318 0.3965 0.2361; 0.8289 0.7717 0.9609; 0.6589 0.6825 0.2411", "La": "0.1549 0.4017 0.7299; 0.9915 0.6804 0.2310; 0.8167 0.3967 0.7289; 0.6766 0.5103 0.9734", "N": "0.9993 0.9944 0.2392; 0.1686 0.2266 0.2357; 0.0027 0.1585 0.4679; 0.1534 0.4046 0.4671; 0.9972 0.9902 0.7191; 0.1526 0.2114 0.7292; 0.0079 0.1588 0.9940; 0.1828 0.4040 0.9976; 0.9996 0.4876 0.2370; 0.1858 0.7741 0.2281; 0.9812 0.6668 0.4975; 0.1560 0.9271 0.4790; 0.9832 0.5217 0.7261; 0.1569 0.7602 0.7249; 0.9928 0.6711 0.9623; 0.1518 0.9257 0.9784; 0.3351 0.0056 0.2320; 0.5040 0.2474 0.2366; 0.3384 0.1789 0.4761; 0.5113 0.4074 0.4739; 0.3329 0.9874 0.7263; 0.5219 0.2422 0.7267; 0.3286 0.1712 0.9856; 0.4872 0.4179 0.9853; 0.3467 0.4947 0.2366; 0.4975 0.7727 0.2358; 0.3463 0.6764 0.4804; 0.5110 0.9192 0.4776; 0.3390 0.5047 0.7239; 0.5106 0.7664 0.7205; 0.3458 0.6620 0.9774; 0.4948 0.9128 0.9802; 0.6613 0.0050 0.2345; 0.8361 0.2213 0.2463; 0.6651 0.1617 0.4724; 0.8333 0.4044 0.4700; 0.6627 0.9977 0.7228; 0.8372 0.2064 0.7183; 0.6825 0.1723 0.9876; 0.8630 0.3821 0.9993; 0.6595 0.4990 0.2516; 0.8110 0.7832 0.2338; 0.6652 0.6790 0.4782; 0.8294 0.9265 0.4803; 0.6490 0.5302 0.7008; 0.8264 0.7662 0.7164; 0.6555 0.6955 0.9733; 0.8436 0.9383 0.9774"}}, "run_times": ["one route's r²SCAN+rVV10 relaxations and elastic bands in our DFT code, with starts and steps from PET-MAD (96 atoms): 697 s on 8 vCPUs (AMD EPYC).", "a search for paths with PET-MAD, and its r²SCAN+rVV10 saddles in our DFT code, 2 runs (96 atoms): 2,484 to 4,279 s each on 16 vCPUs (AMD EPYC, Intel Xeon).", "r²SCAN+rVV10 single points in our DFT code, with a search for lower electronic states and Bader charges (96 atoms): 599 s on 8 vCPUs (AMD EPYC).", "the phases, bands and saddle relaxed again in r²SCAN, in our DFT code, with steps from PET-MAD (96 atoms): 498 s on 8 vCPUs (AMD EPYC).", "r²SCAN single points in our DFT code, with a search for lower electronic states (96 atoms): 692 s on 8 vCPUs (Intel Xeon).", "the phases, bands and saddle relaxed again in PBEsol, in our DFT code, with steps from PET-MAD (96 atoms): 469 s on 8 vCPUs (Intel Xeon).", "PBEsol single points in our DFT code, with a search for lower electronic states (96 atoms): 87 s on 8 vCPUs (Intel Xeon).", "the phases, bands and saddle relaxed again in LDA, in our DFT code, with steps from PET-MAD (96 atoms): 1,008 s on 8 vCPUs (Intel Xeon).", "LDA single points in our DFT code, with a search for lower electronic states (96 atoms): 83 s on 8 vCPUs (Intel Xeon).", "HSE06 single points in our DFT code, with a search for lower electronic states (96 atoms): 64 s on one H100.", "r²SCAN+rVV10 single points in our DFT code, with a search for lower electronic states and Berry phases (96 atoms): 726 s on 8 vCPUs (Intel Xeon).", "r²SCAN single points in our DFT code, with a search for lower electronic states and Berry phases (96 atoms): 457 s on 8 vCPUs (AMD EPYC).", "PBEsol single points in our DFT code, with a search for lower electronic states and Berry phases (96 atoms): 158 s on 8 vCPUs (Intel Xeon).", "LDA single points in our DFT code, with a search for lower electronic states and Berry phases (96 atoms): 194 s on 8 vCPUs (Intel Xeon)."]}